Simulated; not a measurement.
{"material": "amorphous Ge₁O₁.₇₁N₀.₁₉ on GaN", "family": "amorphous insulators on GaN and silicon carbide", "design": {"channel": "GaN", "host": "Ge", "guest": null, "share": 0.5, "nitrogen": 0.1}, "what": "one periodic stack of amorphous Ge₁O₁.₇₁N₀.₁₉ and GaN(0001), with two interfaces", "formula": "Ga120Ge42H18N128O81", "method": "Quenched from the melt with the learned potential PET-MAD, and partly relaxed in r²SCAN with the channel's inner planes held. The barriers use this stack's line-up, HSE06 edges for the channel, and dielectric-dependent PBE0 edges for the vibrating glass. The channel is two mirrored halves, whose backs are capped with hydrogen and face each other across a gap.", "check_against_measurements": {"summary": "Barriers for holes were compared with 18 photoemission values from three groups, mostly of simple oxides on GaN. A change of insulator within one group's values was 0.63 eV off, against 1.03 eV for predicting no change, but among the metal oxides alone it was hardly better than predicting no change. Barriers for electrons failed the same check (1.6 eV off, no better than no change), and oxynitrides, the interface's own dipole and the other properties are unchecked.", "properties": {"barrier for holes": {"bar": "missed, with an error in a change of 0.63 eV, where 0.5 was allowed and predicting no change gives 1.03", "least_change_taken_as_resolved": "0.65 eV"}}, "failed": {"barrier for electrons": "an error in a change of 1.63 eV, against a bar of 0.50 and 1.60 for predicting no change"}}, "known_limit": "Against 12 measured cases on GaN and SiC, ten of this method's conduction edges were within about 0.8 eV, as often high as low. MgO's was about 3 eV too low, and that of an oxide of Al and Ti 1.5 eV too high. So a change in the barrier for electrons between insulators was no better than predicting none.", "caveats": ["By our own rule, a cell is partly crystallised if its cations' strongest Bragg peak is over half a perfect crystal's. Glassy ones have 0.15 to 0.4 of it, and some lie between.", "The hybrid's gaps of these glasses can miss those of real films by about 2 eV either way. Silica's is 9.9 eV against a measured 8.9 (Afanas'ev and Stesmans, 2000), and MgO's barriers on GaN are 2.3 eV for holes and 0.1 for electrons, against a measured 1.2 and 2.8 (Supardan and colleagues, 2019)."], "quench_ps": 13.8, "partly_crystallised": false, "strongest_bragg_peak_of_the_cations": 0.261, "barriers_ev": {"electrons": 0.453, "holes": 2.235}, "r2scan_gap_at_one_k_point_ev": 2.375, "largest_force_left_ev_angstrom": 0.093, "structure_from_learned_potential": {"lattice_angstrom": [[9.567, 5.524, 0.0], [-9.567, 5.524, 0.0], [0.0, 0.0, 49.279]], "sites_fractional": [["Ga", 0.0025, 0.4992, 0.5697], ["Ga", 0.1668, 0.8325, 0.5697], ["Ga", 0.9924, 0.9983, 0.5696], ["Ga", 0.1675, 0.3319, 0.5705], ["Ga", 0.3307, 0.6664, 0.5689], ["Ga", 0.3251, 0.1587, 0.5697], ["Ga", 0.4987, 0.5017, 0.5708], ["Ga", 0.664, 0.8337, 0.57], ["Ga", 0.4975, 0.9974, 0.5698], ["Ga", 0.6656, 0.3342, 0.5632], ["Ga", 0.8315, 0.6671, 0.5704], ["Ga", 0.8359, 0.1682, 0.5696], ["N", 0.1639, 0.6662, 0.5559], ["N", 0.3326, 0.9983, 0.5561], ["N", 0.1617, 0.1631, 0.5564], ["N", 0.3324, 0.4994, 0.5566], ["N", 0.4977, 0.8326, 0.5554], ["N", 0.4951, 0.33, 0.5572], ["N", 0.6651, 0.6658, 0.5569], ["N", 0.8281, 0.0001, 0.5559], ["N", 0.666, 0.1665, 0.5568], ["N", 0.8343, 0.5, 0.5562], ["N", 0.9981, 0.8324, 0.5569], ["N", 0.0028, 0.3339, 0.5562], ["Ga", 0.1667, 0.667, 0.5168], ["Ga", 0.3332, 0.9994, 0.5169], ["Ga", 0.1653, 0.1661, 0.517], ["Ga", 0.3329, 0.4999, 0.5172], ["Ga", 0.4999, 0.833, 0.5167], ["Ga", 0.4975, 0.333, 0.5166], ["Ga", 0.6664, 0.6668, 0.5174], ["Ga", 0.8324, 0.9996, 0.5168], ["Ga", 0.6666, 0.1647, 0.5164], ["Ga", 0.8355, 0.5019, 0.5163], ["Ga", 0.9999, 0.8334, 0.5173], ["Ga", 0.001, 0.3336, 0.517], ["N", 0.0, 0.5, 0.5037], ["N", 0.1667, 0.8333, 0.5037], ["N", 0.0, 0.0, 0.5037], ["N", 0.1667, 0.3333, 0.5037], ["N", 0.3333, 0.6667, 0.5037], ["N", 0.3333, 0.1667, 0.5037], ["N", 0.5, 0.5, 0.5037], ["N", 0.6667, 0.8333, 0.5037], ["N", 0.5, 0.0, 0.5037], ["N", 0.6667, 0.3333, 0.5037], ["N", 0.8333, 0.6667, 0.5037], ["N", 0.8333, 0.1667, 0.5037], ["Ga", 0.0, 0.5, 0.4639], ["Ga", 0.1667, 0.8333, 0.4639], ["Ga", 0.0, 0.0, 0.4639], ["Ga", 0.1667, 0.3333, 0.4639], ["Ga", 0.3333, 0.6667, 0.4639], ["Ga", 0.3333, 0.1667, 0.4639], ["Ga", 0.5, 0.5, 0.4639], ["Ga", 0.6667, 0.8333, 0.4639], ["Ga", 0.5, 0.0, 0.4639], ["Ga", 0.6667, 0.3333, 0.4639], ["Ga", 0.8333, 0.6667, 0.4639], ["Ga", 0.8333, 0.1667, 0.4639], ["N", 0.1667, 0.6667, 0.451], ["N", 0.3333, 1.0, 0.451], ["N", 0.1667, 0.1667, 0.451], ["N", 0.3333, 0.5, 0.451], ["N", 0.5, 0.8333, 0.451], ["N", 0.5, 0.3333, 0.451], ["N", 0.6667, 0.6667, 0.451], ["N", 0.8333, 1.0, 0.451], ["N", 0.6667, 0.1667, 0.451], ["N", 0.8333, 0.5, 0.451], ["N", 0.0, 0.8333, 0.451], ["N", 1.0, 0.3333, 0.451], ["Ga", 0.1667, 0.6667, 0.4112], ["Ga", 0.3333, 1.0, 0.4112], ["Ga", 0.1667, 0.1667, 0.4112], ["Ga", 0.3333, 0.5, 0.4112], ["Ga", 0.5, 0.8333, 0.4112], ["Ga", 0.5, 0.3333, 0.4112], ["Ga", 0.6667, 0.6667, 0.4112], ["Ga", 0.8333, 1.0, 0.4112], ["Ga", 0.6667, 0.1667, 0.4112], ["Ga", 0.8333, 0.5, 0.4112], ["Ga", 0.0, 0.8333, 0.4112], ["Ga", 1.0, 0.3333, 0.4112], ["N", 0.0, 0.5, 0.3983], ["N", 0.1667, 0.8333, 0.3983], ["N", 0.0, 0.0, 0.3983], ["N", 0.1667, 0.3333, 0.3983], ["N", 0.3333, 0.6667, 0.3983], ["N", 0.3333, 0.1667, 0.3983], ["N", 0.5, 0.5, 0.3983], ["N", 0.6667, 0.8333, 0.3983], ["N", 0.5, 0.0, 0.3983], ["N", 0.6667, 0.3333, 0.3983], ["N", 0.8333, 0.6667, 0.3983], ["N", 0.8333, 0.1667, 0.3983], ["Ga", 0.0, 0.5, 0.3585], ["Ga", 0.1667, 0.8333, 0.3585], ["Ga", 0.0, 0.0, 0.3585], ["Ga", 0.1667, 0.3333, 0.3585], ["Ga", 0.3333, 0.6667, 0.3585], ["Ga", 0.3333, 0.1667, 0.3585], ["Ga", 0.5, 0.5, 0.3585], ["Ga", 0.6667, 0.8333, 0.3585], ["Ga", 0.5, 0.0, 0.3585], ["Ga", 0.6667, 0.3333, 0.3585], ["Ga", 0.8333, 0.6667, 0.3585], ["Ga", 0.8333, 0.1667, 0.3585], ["N", 0.1667, 0.6667, 0.3456], ["N", 0.3333, 1.0, 0.3456], ["N", 0.1667, 0.1667, 0.3456], ["N", 0.3333, 0.5, 0.3456], ["N", 0.5, 0.8333, 0.3456], ["N", 0.5, 0.3333, 0.3456], ["N", 0.6667, 0.6667, 0.3456], ["N", 0.8333, 1.0, 0.3456], ["N", 0.6667, 0.1667, 0.3456], ["N", 0.8333, 0.5, 0.3456], ["N", 0.0, 0.8333, 0.3456], ["N", 1.0, 0.3333, 0.3456], ["H", 0.3333, 1.0, 0.3249], ["H", 0.1667, 0.1667, 0.3249], ["H", 0.3333, 0.5, 0.3249], ["H", 0.5, 0.8333, 0.3249], ["H", 0.6667, 0.6667, 0.3249], ["H", 0.6667, 0.1667, 0.3249], ["H", 0.8333, 0.5, 0.3249], ["H", 0.0, 0.8333, 0.3249], ["H", 1.0, 0.3333, 0.3249], ["Ga", 0.0041, 0.5042, 0.0013], ["Ga", 0.1696, 0.8325, 0.001], ["Ga", 0.0058, 0.0041, 0.9972], ["Ga", 0.1688, 0.3325, 0.001], ["Ga", 0.3334, 0.6655, 0.9993], ["Ga", 0.3341, 0.1669, 0.0009], ["Ga", 0.4959, 0.4969, 0.998], ["Ga", 0.666, 0.8368, 0.9984], ["Ga", 0.5002, 0.9987, 0.9985], ["Ga", 0.6629, 0.3324, 0.0008], ["Ga", 0.8332, 0.6668, 0.0066], ["Ga", 0.835, 0.1747, 0.9987], ["N", 0.1683, 0.6668, 0.0137], ["N", 0.3358, 0.9995, 0.0135], ["N", 0.1664, 0.1646, 0.014], ["N", 0.3353, 0.5012, 0.0133], ["N", 0.4988, 0.8317, 0.0128], ["N", 0.4995, 0.3354, 0.0132], ["N", 0.6644, 0.6662, 0.0116], ["N", 0.8372, 0.005, 0.0106], ["N", 0.6658, 0.1667, 0.0129], ["N", 0.8343, 0.5001, 0.0141], ["N", 0.0, 0.8345, 0.0133], ["N", 0.0029, 0.3373, 0.0131], ["Ga", 0.1675, 0.6668, 0.0529], ["Ga", 0.3347, 0.0004, 0.0525], ["Ga", 0.1664, 0.1659, 0.0527], ["Ga", 0.3336, 0.5003, 0.0524], ["Ga", 0.4994, 0.8333, 0.0521], ["Ga", 0.4996, 0.3337, 0.0525], ["Ga", 0.664, 0.6665, 0.0526], ["Ga", 0.8346, 0.0012, 0.0512], ["Ga", 0.6663, 0.1658, 0.0522], ["Ga", 0.8335, 0.4985, 0.0537], ["Ga", 0.0018, 0.8358, 0.0531], ["Ga", 0.0004, 0.3333, 0.0526], ["N", 0.0, 0.5, 0.0657], ["N", 0.1667, 0.8333, 0.0657], ["N", 0.0, 0.0, 0.0657], ["N", 0.1667, 0.3333, 0.0657], ["N", 0.3333, 0.6667, 0.0657], ["N", 0.3333, 0.1667, 0.0657], ["N", 0.5, 0.5, 0.0657], ["N", 0.6667, 0.8333, 0.0657], ["N", 0.5, 0.0, 0.0657], ["N", 0.6667, 0.3333, 0.0657], ["N", 0.8333, 0.6667, 0.0657], ["N", 0.8333, 0.1667, 0.0657], ["Ga", 0.0, 0.5, 0.1054], ["Ga", 0.1667, 0.8333, 0.1054], ["Ga", 0.0, 0.0, 0.1054], ["Ga", 0.1667, 0.3333, 0.1054], ["Ga", 0.3333, 0.6667, 0.1054], ["Ga", 0.3333, 0.1667, 0.1054], ["Ga", 0.5, 0.5, 0.1054], ["Ga", 0.6667, 0.8333, 0.1054], ["Ga", 0.5, 0.0, 0.1054], ["Ga", 0.6667, 0.3333, 0.1054], ["Ga", 0.8333, 0.6667, 0.1054], ["Ga", 0.8333, 0.1667, 0.1054], ["N", 0.1667, 0.6667, 0.1184], ["N", 0.3333, 1.0, 0.1184], ["N", 0.1667, 0.1667, 0.1184], ["N", 0.3333, 0.5, 0.1184], ["N", 0.5, 0.8333, 0.1184], ["N", 0.5, 0.3333, 0.1184], ["N", 0.6667, 0.6667, 0.1184], ["N", 0.8333, 1.0, 0.1184], ["N", 0.6667, 0.1667, 0.1184], ["N", 0.8333, 0.5, 0.1184], ["N", 0.0, 0.8333, 0.1184], ["N", 1.0, 0.3333, 0.1184], ["Ga", 0.1667, 0.6667, 0.1581], ["Ga", 0.3333, 1.0, 0.1581], ["Ga", 0.1667, 0.1667, 0.1581], ["Ga", 0.3333, 0.5, 0.1581], ["Ga", 0.5, 0.8333, 0.1581], ["Ga", 0.5, 0.3333, 0.1581], ["Ga", 0.6667, 0.6667, 0.1581], ["Ga", 0.8333, 1.0, 0.1581], ["Ga", 0.6667, 0.1667, 0.1581], ["Ga", 0.8333, 0.5, 0.1581], ["Ga", 0.0, 0.8333, 0.1581], ["Ga", 1.0, 0.3333, 0.1581], ["N", 0.0, 0.5, 0.1711], ["N", 0.1667, 0.8333, 0.1711], ["N", 0.0, 0.0, 0.1711], ["N", 0.1667, 0.3333, 0.1711], ["N", 0.3333, 0.6667, 0.1711], ["N", 0.3333, 0.1667, 0.1711], ["N", 0.5, 0.5, 0.1711], ["N", 0.6667, 0.8333, 0.1711], ["N", 0.5, 0.0, 0.1711], ["N", 0.6667, 0.3333, 0.1711], ["N", 0.8333, 0.6667, 0.1711], ["N", 0.8333, 0.1667, 0.1711], ["Ga", 0.0, 0.5, 0.2108], ["Ga", 0.1667, 0.8333, 0.2108], ["Ga", 0.0, 0.0, 0.2108], ["Ga", 0.1667, 0.3333, 0.2108], ["Ga", 0.3333, 0.6667, 0.2108], ["Ga", 0.3333, 0.1667, 0.2108], ["Ga", 0.5, 0.5, 0.2108], ["Ga", 0.6667, 0.8333, 0.2108], ["Ga", 0.5, 0.0, 0.2108], ["Ga", 0.6667, 0.3333, 0.2108], ["Ga", 0.8333, 0.6667, 0.2108], ["Ga", 0.8333, 0.1667, 0.2108], ["N", 0.1667, 0.6667, 0.2238], ["N", 0.3333, 1.0, 0.2238], ["N", 0.1667, 0.1667, 0.2238], ["N", 0.3333, 0.5, 0.2238], ["N", 0.5, 0.8333, 0.2238], ["N", 0.5, 0.3333, 0.2238], ["N", 0.6667, 0.6667, 0.2238], ["N", 0.8333, 1.0, 0.2238], ["N", 0.6667, 0.1667, 0.2238], ["N", 0.8333, 0.5, 0.2238], ["N", 0.0, 0.8333, 0.2238], ["N", 1.0, 0.3333, 0.2238], ["H", 0.3333, 1.0, 0.2445], ["H", 0.1667, 0.1667, 0.2445], ["H", 0.3333, 0.5, 0.2445], ["H", 0.5, 0.8333, 0.2445], ["H", 0.6667, 0.6667, 0.2445], ["H", 0.6667, 0.1667, 0.2445], ["H", 0.8333, 0.5, 0.2445], ["H", 0.0, 0.8333, 0.2445], ["H", 1.0, 0.3333, 0.2445], ["N", 0.0172, 0.5, 0.608], ["O", 0.2474, 0.0075, 0.9163], ["Ge", 0.8857, 0.4482, 0.8441], ["Ge", 0.8056, 0.3389, 0.783], ["O", 0.6517, 0.8294, 0.9619], ["O", 0.8023, 0.6139, 0.6057], ["O", 0.716, 0.3909, 0.7609], ["O", 0.9681, 0.3726, 0.7708], ["Ge", 0.7029, 0.3993, 0.8957], ["O", 0.684, 0.5129, 0.6597], ["O", 0.8323, 0.3935, 0.9156], ["O", 0.2584, 0.452, 0.7524], ["Ge", 0.1929, 0.9991, 0.9509], ["O", 0.9797, 0.5242, 0.9627], ["Ge", 0.8812, 0.8789, 0.7378], ["O", 0.2873, 0.3043, 0.7092], ["O", 0.4432, 0.1995, 0.7413], ["O", 0.2951, 0.6247, 0.9634], ["O", 0.8485, 0.0415, 0.6598], ["O", 0.8523, 0.047, 0.8702], ["O", 0.7455, 0.848, 0.8248], ["O", 0.6836, 0.3643, 0.9644], ["O", 0.6346, 0.8219, 0.6065], ["O", 0.4434, 0.8882, 0.7947], ["O", 0.2878, 0.2688, 0.9153], ["Ge", 0.2801, 0.1775, 0.7315], ["N", 0.3753, 0.6205, 0.7018], ["Ge", 0.2966, 0.6443, 0.9281], ["O", 0.2051, 0.8936, 0.843], ["O", 0.213, 0.0209, 0.7135], ["O", 0.9279, 0.7027, 0.9291], ["Ge", 0.789, 0.0117, 0.8377], ["O", 0.1545, 0.6596, 0.9164], ["O", 0.5151, 0.9936, 0.9617], ["O", 0.2076, 0.6356, 0.7827], ["O", 0.3166, 0.4926, 0.6518], ["O", 0.1818, 0.3193, 0.6075], ["O", 0.5703, 0.2478, 0.6802], ["Ge", 0.203, 0.9833, 0.627], ["Ge", 0.1588, 0.3091, 0.8984], ["O", 0.2983, 0.13, 0.6064], ["Ge", 0.5559, 0.0483, 0.8095], ["N", 0.1913, 0.3665, 0.8045], ["O", 0.5042, 0.7183, 0.7555], ["Ge", 0.3639, 0.1698, 0.9023], ["O", 0.7081, 0.0355, 0.9199], ["O", 0.8601, 0.1882, 0.6061], ["O", 0.9578, 0.8333, 0.873], ["Ge", 0.427, 0.1894, 0.6596], ["O", 0.6373, 0.0227, 0.8374], ["Ge", 0.2622, 0.4459, 0.7169], ["O", 0.3426, 0.1666, 0.8676], ["O", 0.3335, 0.6858, 0.6061], ["Ge", 0.0243, 0.7831, 0.8458], ["O", 0.7347, 0.3538, 0.8635], ["Ge", 0.1493, 0.8582, 0.7296], ["O", 0.5297, 0.4757, 0.7422], ["O", 0.3861, 0.8463, 0.7364], ["Ge", 0.8266, 0.8054, 0.7993], ["Ge", 0.3344, 0.3935, 0.6264], ["O", 0.0048, 0.1786, 0.9133], ["O", 0.6178, 0.9025, 0.7033], ["Ge", 0.9492, 0.3316, 0.6883], ["O", 0.4611, 0.1239, 0.8213], ["Ge", 0.9162, 0.3342, 0.6259], ["O", 0.4558, 0.7879, 0.9189], ["Ge", 0.3178, 0.3984, 0.9447], ["O", 0.0051, 0.3909, 0.846], ["Ge", 0.0324, 0.6317, 0.6816], ["O", 0.8065, 0.1795, 0.7003], ["O", 0.886, 0.9253, 0.7722], ["Ge", 0.8451, 0.0259, 0.905], ["Ge", 0.9163, 0.9576, 0.6394], ["O", 0.5029, 0.9876, 0.6068], ["Ge", 0.4833, 0.7745, 0.7227], ["O", 0.2042, 0.8705, 0.7635], ["O", 0.8055, 0.8543, 0.9126], ["N", 0.2678, 0.4757, 0.9162], ["O", 0.5425, 0.2681, 0.9086], ["O", 0.177, 0.6392, 0.6595], ["Ge", 0.8541, 0.7361, 0.9009], ["N", 0.174, 0.8337, 0.9631], ["O", 0.0882, 0.0021, 0.6494], ["Ge", 0.0951, 0.6629, 0.626], ["O", 0.2059, 0.1285, 0.818], ["O", 0.1869, 0.1665, 0.7613], ["Ge", 0.0747, 0.2905, 0.834], ["O", 0.8528, 0.2306, 0.9629], ["O", 0.3357, 0.016, 0.6528], ["N", 0.1644, 0.8267, 0.6083], ["O", 0.9354, 0.1377, 0.82], ["O", 0.7922, 0.7898, 0.6507], ["O", 0.4858, 0.4758, 0.6074], ["Ge", 0.3441, 0.6444, 0.6659], ["Ge", 0.8226, 0.3579, 0.9502], ["Ge", 0.732, 0.3903, 0.6681], ["O", 0.9859, 0.6176, 0.8561], ["O", 0.827, 0.4428, 0.8112], ["O", 0.6905, 0.1593, 0.7874], ["O", 0.9551, 0.7793, 0.8137], ["Ge", 0.15, 0.4581, 0.7777], ["O", 0.3345, 0.1508, 0.9641], ["Ge", 0.4911, 0.8318, 0.618], ["O", 0.1727, 0.3092, 0.9648], ["Ge", 0.3029, 0.074, 0.8374], ["O", 0.1453, 0.7311, 0.7076], ["O", 0.9704, 0.7901, 0.7327], ["Ge", 0.6105, 0.643, 0.7551], ["Ge", 0.8093, 0.6512, 0.6397], ["O", 0.9169, 0.0127, 0.7151], ["O", 0.9379, 0.9564, 0.6048], ["O", 0.471, 0.8057, 0.6536], ["O", 0.7168, 0.7432, 0.7285], ["Ge", 0.0647, 0.6869, 0.9424], ["O", 0.4771, 0.4809, 0.9607], ["O", 0.7568, 0.32, 0.6382], ["Ge", 0.2615, 0.255, 0.7921], ["O", 0.6936, 0.6469, 0.7855], ["O", 0.717, 0.5658, 0.8929], ["Ge", 0.7898, 0.0162, 0.6936], ["O", 0.3639, 0.2953, 0.6522], ["Ge", 0.3178, 0.8043, 0.7698], ["Ge", 0.5418, 0.3475, 0.7611], ["O", 0.0373, 0.9946, 0.9609], ["O", 0.0923, 0.4034, 0.7093], ["N", 0.9812, 0.684, 0.6514], ["O", 0.4463, 0.3365, 0.7907], ["N", 0.886, 0.457, 0.6906], ["O", 0.1679, 0.2927, 0.8634], ["Ge", 0.5813, 0.9092, 0.942], ["O", 0.006, 0.3306, 0.6552]]}, "structure_after_r2scan": {"lattice_angstrom": [[9.567, 5.524, 0.0], [-9.567, 5.524, 0.0], [0.0, 0.0, 49.279]], "sites_fractional": [["Ga", 0.0034, 0.4996, 0.5697], ["Ga", 0.1673, 0.8327, 0.5697], ["Ga", 0.9928, 0.998, 0.5692], ["Ga", 0.1682, 0.3319, 0.5704], ["Ga", 0.3315, 0.6664, 0.5689], ["Ga", 0.3258, 0.1588, 0.5697], ["Ga", 0.4986, 0.5015, 0.5707], ["Ga", 0.6647, 0.8341, 0.5698], ["Ga", 0.4982, 0.9979, 0.5698], ["Ga", 0.6662, 0.3348, 0.5636], ["Ga", 0.8318, 0.6671, 0.5703], ["Ga", 0.8366, 0.1686, 0.5696], ["N", 0.1651, 0.6667, 0.5561], ["N", 0.3331, 0.9984, 0.5561], ["N", 0.1624, 0.1631, 0.5565], ["N", 0.3326, 0.4996, 0.5566], ["N", 0.4984, 0.833, 0.5555], ["N", 0.4955, 0.3304, 0.5573], ["N", 0.6655, 0.666, 0.557], ["N", 0.8289, 0.0005, 0.5559], ["N", 0.6666, 0.167, 0.5569], ["N", 0.8351, 0.5005, 0.5563], ["N", 0.9986, 0.8321, 0.5568], ["N", 0.0035, 0.3343, 0.5563], ["Ga", 0.1669, 0.6671, 0.5168], ["Ga", 0.3332, 0.9994, 0.5168], ["Ga", 0.1655, 0.1662, 0.517], ["Ga", 0.3329, 0.5, 0.5171], ["Ga", 0.4999, 0.833, 0.5167], ["Ga", 0.4976, 0.333, 0.5166], ["Ga", 0.6665, 0.6669, 0.5173], ["Ga", 0.8325, 0.9998, 0.5167], ["Ga", 0.6667, 0.1649, 0.5165], ["Ga", 0.8355, 0.5019, 0.5163], ["Ga", 0.0, 0.8333, 0.5172], ["Ga", 0.0012, 0.3338, 0.517], ["N", 0.0, 0.5, 0.5037], ["N", 0.1667, 0.8333, 0.5037], ["N", 0.0, 0.0, 0.5037], ["N", 0.1667, 0.3333, 0.5037], ["N", 0.3333, 0.6667, 0.5037], ["N", 0.3333, 0.1667, 0.5037], ["N", 0.5, 0.5, 0.5037], ["N", 0.6667, 0.8333, 0.5037], ["N", 0.5, 0.0, 0.5037], ["N", 0.6667, 0.3333, 0.5037], ["N", 0.8333, 0.6667, 0.5037], ["N", 0.8333, 0.1667, 0.5037], ["Ga", 0.0, 0.5, 0.4639], ["Ga", 0.1667, 0.8333, 0.4639], ["Ga", 0.0, 0.0, 0.4639], ["Ga", 0.1667, 0.3333, 0.4639], ["Ga", 0.3333, 0.6667, 0.4639], ["Ga", 0.3333, 0.1667, 0.4639], ["Ga", 0.5, 0.5, 0.4639], ["Ga", 0.6667, 0.8333, 0.4639], ["Ga", 0.5, 0.0, 0.4639], ["Ga", 0.6667, 0.3333, 0.4639], ["Ga", 0.8333, 0.6667, 0.4639], ["Ga", 0.8333, 0.1667, 0.4639], ["N", 0.1667, 0.6667, 0.451], ["N", 0.3333, 1.0, 0.451], ["N", 0.1667, 0.1667, 0.451], ["N", 0.3333, 0.5, 0.451], ["N", 0.5, 0.8333, 0.451], ["N", 0.5, 0.3333, 0.451], ["N", 0.6667, 0.6667, 0.451], ["N", 0.8333, 1.0, 0.451], ["N", 0.6667, 0.1667, 0.451], ["N", 0.8333, 0.5, 0.451], ["N", 0.0, 0.8333, 0.451], ["N", 1.0, 0.3333, 0.451], ["Ga", 0.1667, 0.6667, 0.4112], ["Ga", 0.3333, 1.0, 0.4112], ["Ga", 0.1667, 0.1667, 0.4112], ["Ga", 0.3333, 0.5, 0.4112], ["Ga", 0.5, 0.8333, 0.4112], ["Ga", 0.5, 0.3333, 0.4112], ["Ga", 0.6667, 0.6667, 0.4112], ["Ga", 0.8333, 1.0, 0.4112], ["Ga", 0.6667, 0.1667, 0.4112], ["Ga", 0.8333, 0.5, 0.4112], ["Ga", 0.0, 0.8333, 0.4112], ["Ga", 1.0, 0.3333, 0.4112], ["N", 0.0, 0.5, 0.3983], ["N", 0.1667, 0.8333, 0.3983], ["N", 0.0, 0.0, 0.3983], ["N", 0.1667, 0.3333, 0.3983], ["N", 0.3333, 0.6667, 0.3983], ["N", 0.3333, 0.1667, 0.3983], ["N", 0.5, 0.5, 0.3983], ["N", 0.6667, 0.8333, 0.3983], ["N", 0.5, 0.0, 0.3983], ["N", 0.6667, 0.3333, 0.3983], ["N", 0.8333, 0.6667, 0.3983], ["N", 0.8333, 0.1667, 0.3983], ["Ga", 0.0, 0.5, 0.3585], ["Ga", 0.1667, 0.8333, 0.3585], ["Ga", 0.0, 0.0, 0.3585], ["Ga", 0.1667, 0.3333, 0.3585], ["Ga", 0.3333, 0.6667, 0.3585], ["Ga", 0.3333, 0.1667, 0.3585], ["Ga", 0.5, 0.5, 0.3585], ["Ga", 0.6667, 0.8333, 0.3585], ["Ga", 0.5, 0.0, 0.3585], ["Ga", 0.6667, 0.3333, 0.3585], ["Ga", 0.8333, 0.6667, 0.3585], ["Ga", 0.8333, 0.1667, 0.3585], ["N", 0.1667, 0.6667, 0.3456], ["N", 0.3333, 1.0, 0.3456], ["N", 0.1667, 0.1667, 0.3456], ["N", 0.3333, 0.5, 0.3456], ["N", 0.5, 0.8333, 0.3456], ["N", 0.5, 0.3333, 0.3456], ["N", 0.6667, 0.6667, 0.3456], ["N", 0.8333, 1.0, 0.3456], ["N", 0.6667, 0.1667, 0.3456], ["N", 0.8333, 0.5, 0.3456], ["N", 0.0, 0.8333, 0.3456], ["N", 1.0, 0.3333, 0.3456], ["H", 0.3333, 1.0, 0.3249], ["H", 0.1667, 0.1667, 0.3249], ["H", 0.3333, 0.5, 0.3249], ["H", 0.5, 0.8333, 0.3249], ["H", 0.6667, 0.6667, 0.3249], ["H", 0.6667, 0.1667, 0.3249], ["H", 0.8333, 0.5, 0.3249], ["H", 0.0, 0.8333, 0.3249], ["H", 1.0, 0.3333, 0.3249], ["Ga", 0.0052, 0.5053, 0.0014], ["Ga", 0.1713, 0.8337, 0.0008], ["Ga", 0.0071, 0.0046, 0.9971], ["Ga", 0.1702, 0.3333, 0.0007], ["Ga", 0.3348, 0.6662, 0.9994], ["Ga", 0.3357, 0.1679, 0.0008], ["Ga", 0.4974, 0.4979, 0.9981], ["Ga", 0.6674, 0.838, 0.9984], ["Ga", 0.5019, 0.9999, 0.9985], ["Ga", 0.6643, 0.3334, 0.0008], ["Ga", 0.8346, 0.6678, 0.0062], ["Ga", 0.8365, 0.1757, 0.9987], ["N", 0.1698, 0.6679, 0.0136], ["N", 0.3373, 0.0007, 0.0133], ["N", 0.1678, 0.1657, 0.0138], ["N", 0.3365, 0.5018, 0.0132], ["N", 0.5001, 0.8328, 0.0128], ["N", 0.5009, 0.3363, 0.0131], ["N", 0.6657, 0.6674, 0.0115], ["N", 0.8389, 0.0061, 0.0105], ["N", 0.6673, 0.1677, 0.0129], ["N", 0.8356, 0.5011, 0.0141], ["N", 0.0016, 0.8355, 0.0131], ["N", 0.0047, 0.3385, 0.013], ["Ga", 0.1677, 0.667, 0.0529], ["Ga", 0.3349, 0.0006, 0.0525], ["Ga", 0.1666, 0.1662, 0.0526], ["Ga", 0.3337, 0.5003, 0.0524], ["Ga", 0.4994, 0.8334, 0.0521], ["Ga", 0.4996, 0.3337, 0.0525], ["Ga", 0.6641, 0.6665, 0.0525], ["Ga", 0.8349, 0.0015, 0.0512], ["Ga", 0.6664, 0.1659, 0.0523], ["Ga", 0.8335, 0.4988, 0.0537], ["Ga", 0.0019, 0.8359, 0.053], ["Ga", 0.0007, 0.3335, 0.0525], ["N", 0.0, 0.5, 0.0657], ["N", 0.1667, 0.8333, 0.0657], ["N", 0.0, 0.0, 0.0657], ["N", 0.1667, 0.3333, 0.0657], ["N", 0.3333, 0.6667, 0.0657], ["N", 0.3333, 0.1667, 0.0657], ["N", 0.5, 0.5, 0.0657], ["N", 0.6667, 0.8333, 0.0657], ["N", 0.5, 0.0, 0.0657], ["N", 0.6667, 0.3333, 0.0657], ["N", 0.8333, 0.6667, 0.0657], ["N", 0.8333, 0.1667, 0.0657], ["Ga", 0.0, 0.5, 0.1054], ["Ga", 0.1667, 0.8333, 0.1054], ["Ga", 0.0, 0.0, 0.1054], ["Ga", 0.1667, 0.3333, 0.1054], ["Ga", 0.3333, 0.6667, 0.1054], ["Ga", 0.3333, 0.1667, 0.1054], ["Ga", 0.5, 0.5, 0.1054], ["Ga", 0.6667, 0.8333, 0.1054], ["Ga", 0.5, 0.0, 0.1054], ["Ga", 0.6667, 0.3333, 0.1054], ["Ga", 0.8333, 0.6667, 0.1054], ["Ga", 0.8333, 0.1667, 0.1054], ["N", 0.1667, 0.6667, 0.1184], ["N", 0.3333, 1.0, 0.1184], ["N", 0.1667, 0.1667, 0.1184], ["N", 0.3333, 0.5, 0.1184], ["N", 0.5, 0.8333, 0.1184], ["N", 0.5, 0.3333, 0.1184], ["N", 0.6667, 0.6667, 0.1184], ["N", 0.8333, 1.0, 0.1184], ["N", 0.6667, 0.1667, 0.1184], ["N", 0.8333, 0.5, 0.1184], ["N", 0.0, 0.8333, 0.1184], ["N", 1.0, 0.3333, 0.1184], ["Ga", 0.1667, 0.6667, 0.1581], ["Ga", 0.3333, 1.0, 0.1581], ["Ga", 0.1667, 0.1667, 0.1581], ["Ga", 0.3333, 0.5, 0.1581], ["Ga", 0.5, 0.8333, 0.1581], ["Ga", 0.5, 0.3333, 0.1581], ["Ga", 0.6667, 0.6667, 0.1581], ["Ga", 0.8333, 1.0, 0.1581], ["Ga", 0.6667, 0.1667, 0.1581], ["Ga", 0.8333, 0.5, 0.1581], ["Ga", 0.0, 0.8333, 0.1581], ["Ga", 1.0, 0.3333, 0.1581], ["N", 0.0, 0.5, 0.1711], ["N", 0.1667, 0.8333, 0.1711], ["N", 0.0, 0.0, 0.1711], ["N", 0.1667, 0.3333, 0.1711], ["N", 0.3333, 0.6667, 0.1711], ["N", 0.3333, 0.1667, 0.1711], ["N", 0.5, 0.5, 0.1711], ["N", 0.6667, 0.8333, 0.1711], ["N", 0.5, 0.0, 0.1711], ["N", 0.6667, 0.3333, 0.1711], ["N", 0.8333, 0.6667, 0.1711], ["N", 0.8333, 0.1667, 0.1711], ["Ga", 0.0, 0.5, 0.2108], ["Ga", 0.1667, 0.8333, 0.2108], ["Ga", 0.0, 0.0, 0.2108], ["Ga", 0.1667, 0.3333, 0.2108], ["Ga", 0.3333, 0.6667, 0.2108], ["Ga", 0.3333, 0.1667, 0.2108], ["Ga", 0.5, 0.5, 0.2108], ["Ga", 0.6667, 0.8333, 0.2108], ["Ga", 0.5, 0.0, 0.2108], ["Ga", 0.6667, 0.3333, 0.2108], ["Ga", 0.8333, 0.6667, 0.2108], ["Ga", 0.8333, 0.1667, 0.2108], ["N", 0.1667, 0.6667, 0.2238], ["N", 0.3333, 1.0, 0.2238], ["N", 0.1667, 0.1667, 0.2238], ["N", 0.3333, 0.5, 0.2238], ["N", 0.5, 0.8333, 0.2238], ["N", 0.5, 0.3333, 0.2238], ["N", 0.6667, 0.6667, 0.2238], ["N", 0.8333, 1.0, 0.2238], ["N", 0.6667, 0.1667, 0.2238], ["N", 0.8333, 0.5, 0.2238], ["N", 0.0, 0.8333, 0.2238], ["N", 1.0, 0.3333, 0.2238], ["H", 0.3333, 1.0, 0.2445], ["H", 0.1667, 0.1667, 0.2445], ["H", 0.3333, 0.5, 0.2445], ["H", 0.5, 0.8333, 0.2445], ["H", 0.6667, 0.6667, 0.2445], ["H", 0.6667, 0.1667, 0.2445], ["H", 0.8333, 0.5, 0.2445], ["H", 0.0, 0.8333, 0.2445], ["H", 1.0, 0.3333, 0.2445], ["N", 0.0199, 0.5014, 0.6082], ["O", 0.251, 0.0107, 0.9158], ["Ge", 0.8922, 0.4512, 0.845], ["Ge", 0.8101, 0.3367, 0.7826], ["O", 0.6563, 0.835, 0.9618], ["O", 0.8053, 0.6152, 0.6059], ["O", 0.7197, 0.3949, 0.7622], ["O", 0.9723, 0.3756, 0.7694], ["Ge", 0.7061, 0.4065, 0.8964], ["O", 0.685, 0.5146, 0.6598], ["O", 0.8357, 0.3983, 0.9157], ["O", 0.2627, 0.454, 0.7523], ["Ge", 0.1952, 0.0015, 0.9505], ["O", 0.9819, 0.5269, 0.9627], ["Ge", 0.8842, 0.886, 0.7377], ["O", 0.2901, 0.3057, 0.7096], ["O", 0.445, 0.2013, 0.7427], ["O", 0.3006, 0.6288, 0.9632], ["O", 0.8473, 0.0438, 0.6589], ["O", 0.8532, 0.0467, 0.8702], ["O", 0.7413, 0.8597, 0.8236], ["O", 0.6858, 0.3662, 0.9644], ["O", 0.6403, 0.8294, 0.6066], ["O", 0.4551, 0.8859, 0.7943], ["O", 0.2884, 0.268, 0.9147], ["Ge", 0.2829, 0.1809, 0.7326], ["N", 0.3793, 0.6229, 0.7014], ["Ge", 0.3027, 0.6477, 0.928], ["O", 0.2058, 0.901, 0.8426], ["O", 0.2118, 0.0231, 0.7149], ["O", 0.9362, 0.7083, 0.9282], ["Ge", 0.7899, 0.0217, 0.838], ["O", 0.1581, 0.6592, 0.9164], ["O", 0.5172, 0.9964, 0.9617], ["O", 0.2112, 0.6388, 0.7819], ["O", 0.3131, 0.4904, 0.6523], ["O", 0.183, 0.321, 0.6075], ["O", 0.5726, 0.2486, 0.6801], ["Ge", 0.2027, 0.9845, 0.6271], ["Ge", 0.1647, 0.3149, 0.8981], ["O", 0.3014, 0.1307, 0.6065], ["Ge", 0.5591, 0.0505, 0.8083], ["N", 0.1921, 0.3728, 0.8047], ["O", 0.5094, 0.7187, 0.7545], ["Ge", 0.3696, 0.1731, 0.9021], ["O", 0.7102, 0.0399, 0.9196], ["O", 0.8612, 0.1891, 0.6062], ["O", 0.9564, 0.8357, 0.8724], ["Ge", 0.43, 0.1908, 0.6591], ["O", 0.6416, 0.0395, 0.8376], ["Ge", 0.2669, 0.449, 0.7167], ["O", 0.3681, 0.1718, 0.8669], ["O", 0.3376, 0.6857, 0.6062], ["Ge", 0.0249, 0.7905, 0.8448], ["O", 0.7389, 0.3643, 0.864], ["Ge", 0.1518, 0.8619, 0.7313], ["O", 0.5396, 0.4788, 0.7414], ["O", 0.3915, 0.8483, 0.7359], ["Ge", 0.8256, 0.8174, 0.7987], ["Ge", 0.3355, 0.3959, 0.6264], ["O", 0.007, 0.1883, 0.9127], ["O", 0.6223, 0.9077, 0.7031], ["Ge", 0.9529, 0.3351, 0.6884], ["O", 0.4545, 0.1212, 0.8167], ["Ge", 0.9185, 0.3353, 0.6261], ["O", 0.4605, 0.7928, 0.9186], ["Ge", 0.3219, 0.3995, 0.9445], ["O", 0.0104, 0.3931, 0.8501], ["Ge", 0.0334, 0.6351, 0.682], ["O", 0.8132, 0.182, 0.7009], ["O", 0.8769, 0.9363, 0.7714], ["Ge", 0.8491, 0.0323, 0.9052], ["Ge", 0.9171, 0.9599, 0.639], ["O", 0.5013, 0.9876, 0.6069], ["Ge", 0.4885, 0.777, 0.722], ["O", 0.218, 0.8787, 0.7644], ["O", 0.8142, 0.8629, 0.9134], ["N", 0.2755, 0.4798, 0.916], ["O", 0.5463, 0.2773, 0.9098], ["O", 0.1785, 0.6432, 0.6602], ["Ge", 0.8579, 0.7423, 0.901], ["N", 0.1774, 0.8365, 0.9628], ["O", 0.0886, 0.0056, 0.6495], ["Ge", 0.0946, 0.6641, 0.6263], ["O", 0.2125, 0.1421, 0.8193], ["O", 0.1904, 0.1707, 0.7624], ["Ge", 0.0797, 0.2978, 0.8349], ["O", 0.8542, 0.2317, 0.9628], ["O", 0.3339, 0.0164, 0.6534], ["N", 0.1654, 0.8278, 0.6085], ["O", 0.9369, 0.1489, 0.8204], ["O", 0.7939, 0.7927, 0.6508], ["O", 0.4868, 0.4814, 0.6075], ["Ge", 0.3446, 0.6452, 0.6657], ["Ge", 0.8251, 0.3601, 0.9503], ["Ge", 0.7341, 0.3926, 0.6682], ["O", 0.9942, 0.6259, 0.8536], ["O", 0.8345, 0.4333, 0.8119], ["O", 0.6935, 0.1564, 0.7856], ["O", 0.9581, 0.7975, 0.8131], ["Ge", 0.1532, 0.4614, 0.7772], ["O", 0.3361, 0.1533, 0.9639], ["Ge", 0.4934, 0.8337, 0.618], ["O", 0.1757, 0.3126, 0.9643], ["Ge", 0.3085, 0.0801, 0.8367], ["O", 0.1417, 0.7346, 0.7086], ["O", 0.9761, 0.7979, 0.7379], ["Ge", 0.6181, 0.6464, 0.7541], ["Ge", 0.8099, 0.6531, 0.6397], ["O", 0.923, 0.0133, 0.7134], ["O", 0.9434, 0.9562, 0.6046], ["O", 0.4728, 0.8061, 0.6536], ["O", 0.7241, 0.746, 0.7273], ["Ge", 0.0691, 0.6884, 0.9423], ["O", 0.4811, 0.4821, 0.9605], ["O", 0.7594, 0.3224, 0.6383], ["Ge", 0.2665, 0.2649, 0.7927], ["O", 0.6993, 0.6556, 0.785], ["O", 0.719, 0.5723, 0.8934], ["Ge", 0.7939, 0.019, 0.6928], ["O", 0.3697, 0.2993, 0.6519], ["Ge", 0.3272, 0.8068, 0.7695], ["Ge", 0.5458, 0.3517, 0.7618], ["O", 0.0398, 0.9972, 0.9606], ["O", 0.0984, 0.4108, 0.7089], ["N", 0.9814, 0.6853, 0.6516], ["O", 0.4509, 0.3511, 0.7908], ["N", 0.8884, 0.4591, 0.6907], ["O", 0.1755, 0.293, 0.8633], ["Ge", 0.5847, 0.9136, 0.942], ["O", 0.0078, 0.3316, 0.6554]]}, "definitions": "The barrier for holes is the channel's valence edge less the insulator's, and that for electrons is the insulator's conduction edge less the channel's. By our own rule, the glass's valence edge passes over one filled level for every 20 anions, which in oxides usually puts it 0.2 to 0.7 eV under the highest, and with nitrogen can put it further. Its conduction edge passes over up to as many empty levels that are spread over fewer than ten atoms.", "run_times": ["r²SCAN and HSE06 on the channel's crystal (4 atoms): 11 s on 16 vCPUs (Intel Xeon).", "melt, quench and vibrations of the glass with PET-MAD, 6 runs (116 atoms): 1,190 to 2,680 s each on 4 vCPUs (AMD EPYC, Intel Xeon).", "r²SCAN relaxation of the glass in the DFT code, 6 runs (116 atoms): 173 to 667 s each on 16 vCPUs (AMD EPYC).", "levels of the glass in the DFT code, once with HSE06 and twice with dielectric-dependent PBE0, 6 runs (116 atoms): 464 to 934 s each on 16 vCPUs (AMD EPYC).", "melt and quench of the insulator on the channel with PET-MAD, 10 runs (299 atoms): 878 to 6,453 s each on 16 vCPUs (AMD EPYC, Intel Xeon).", "r²SCAN relaxation of the stack in the DFT code, 10 runs (389 atoms): 375 to 1,985 s each on 16 vCPUs (AMD EPYC, Intel Xeon)."]}